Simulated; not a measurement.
{"formula": "Na2SrMgBi2", "space_group": "Pmc2_1", "property": "refractive index and optical absorption", "method": {"name": "r²SCAN+rVV10 by independent particles, moved to HSE06's gap, without excitons, local fields, phonons or spin–orbit coupling", "program": "dft", "known_error": "In our test on PbTe, whose gap spin–orbit coupling nearly closes, this method falsely made it a solar cell of 28% efficiency."}, "notes": ["If p, d or f levels of Bi form a band edge, spin–orbit coupling mixes them, which can shrink the spread between polarisations.", "The onsets share the error of HSE06's gap. In our tests on 56 compounds of Tl, Pb or Bi, HSE06 without spin–orbit coupling missed the measured gap by 0.5 eV on average, and was usually too wide.", "The remaining notes are on the crystal's structure and ground state.", "Without spin–orbit coupling, the gap in r²SCAN+rVV10 of a compound of Pb, Bi or Po can be far wider than the real one, as it is in PbTe and Bi₂Te₃.", "With spin–orbit coupling a gap in r²SCAN+rVV10 is usually too narrow, so it needn't be nearer the real one than the gap without."], "caution": "Some of these results are doubtful; see the notes after them.", "structure": {"cell": {"a": 4.89, "b": 9.221, "c": 8.175}, "sites": [["Na", "2a", 0, 0.1654, 0], ["Na", "2b", 0.5, 0.0796, 0.3236], ["Sr", "2a", 0, 0.442, 0.3619], ["Mg", "2b", 0.5, 0.3103, 0.7071], ["Bi", "2a", 0, 0.1569, 0.6147], ["Bi", "2b", 0.5, 0.376, 0.0762]], "relaxed_in": "r²SCAN+rVV10", "starting_structure": "a calculated one, made by putting other elements into a structure from the Materials Project or the Crystallography Open Database and relaxing it with the learned potential PET-OMat"}, "values": {"refractive_index_at_long_wavelengths": 3.34, "electronic_permittivity": 11.2, "refractive_index_at_589_nm": 4.15, "refractive_index_at_589_nm_by_polarisation": {"along a": 4.27, "along b": 4.07, "along c": 4.09}, "birefringence_at_long_wavelengths": 0.111, "birefringence_at_589_nm": 0.201, "abbe_number": null, "onset_of_direct_absorption_at_1_per_μm_eV": 0.7, "onset_above_band_gap_eV": 0.23, "onset_of_direct_absorption_at_10_per_μm_eV": 1.84, "direct_absorption_at_589_nm_per_μm": 20, "efficiency_of_an_ideal_solar_cell_0.5_μm_thick_by_direct_absorption_percent": 11.7}, "ground_state": {"method": "r²SCAN+rVV10", "program": "dft", "energy_above_hull_meV_per_atom": 0, "magnetic_order": "none"}, "notes_on_the_results": {"notes": ["Spin–orbit coupling takes much of HSE06's gap, so this spectrum, which lacks it, may be far from the real one.", "Every transition is moved down by 0.02 eV, which makes the least direct gap 0.47 eV, as in HSE06. That is also its band gap.", "The transition across r²SCAN+rVV10's least direct gap, at Γ, is allowed: its Kane energy 2|p|²/m is 3.25 eV, as a mean over polarisations (0.00 along a, 0.00 along b and 9.8 along c). Another strong transition lies only 0.10 eV higher, and isn't counted.", "Some polarisation reaches 1 per μm at 0.55 eV, and at 0.76 eV all of them do, a spread of 0.22 eV. By axis, it is first reached at 0.73 eV along a, 0.76 eV along b and 0.55 eV along c.", "Up to 7 eV, the mean ε₂, smoothed by 0.1 eV, has a peak of 19 at 2.9 eV.", "Light of 589 nm lies above the direct gap, so the index there is the real part of a complex one, which we haven't tested and which can change fast with the wavelength. The mean index rises by 0.0821 from 656 to 486 nm, for an Abbe number of 38.3, which doesn't count, since the crystal absorbs at or near those wavelengths.", "Sunlight (AM1.5G) offers 66.8 mA/cm² above the band gap of 0.47 eV, of which a film 500 nm thick on a mirror, with no reflection at its front, absorbs 59.3. With only the radiative loss of a perfect absorber with that gap, a film's efficiency would be 11.7%.", "Spin–orbit coupling, which is left out, leaves little or no band gap, and may move the onsets too. A solar cell's efficiency could be far from this one."]}, "run_times": {"this_property": ["HSE06 single point with band energies (12 atoms, 54 k-points, bands at 3 k-points): 30 s on 16 vCPUs (Intel Xeon).", "r²SCAN+rVV10 single point with independent-particle optics (12 atoms, 90 k-points, 45-point k-mesh for the optics, 143 bands, k·p interpolation between the k-points): 2.6 min on 4 vCPUs (Intel Xeon).", "r²SCAN+rVV10 single point with independent-particle optics (12 atoms, 90 k-points, 1 k-point for the optics, 27 empty bands): 87 s on 4 vCPUs (Intel Xeon).", "Together these used 24 vCPU-minutes."]}}